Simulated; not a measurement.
{"formula": "CdGeP2", "space_group": "I-42d", "property": "vacancy", "of": {"defect": "P vacancy", "charge": 0}, "method": {"name": "r²SCAN supercell, relaxed in a fixed cell", "program": "dft", "known_error": "In 25 pure metals the vacancy's energy was 0.3 eV from the measured one on average and up to 1.1 eV off, and five vacancies other than O's in compounds with a gap were 0.2 to 1.1 eV too low; no alloy or metallic compound was checked, and of magnetic compounds only two oxides, whose O vacancies were 0.3 and 0.9 eV too high."}, "notes": ["It is in a supercell of 64 atoms that repeats every 11.5 Å.", "In the compound the chemical potential of P is at most its element's, and wherever it is lower, the vacancy costs less by as much.", "Only the neutral defect was calculated, though in a crystal with a gap a charged one may cost less.", "The remaining notes are on the crystal's structure and ground state.", "The gap in r²SCAN is typically 20 to 30% too narrow, by our tests."], "values": {"formation_energy_with_its_atom_put_in_its_element_eV": 2.1, "the_same_with_no_atom_moved_eV": 2.5, "element_as": "black P (space group Cmce; measured enthalpies start from red P or else from white P, which lies higher)", "change_of_net_moment_muB": 0.8}, "structure": {"cell": {"a": 5.76, "c": 10.828}, "sites": [["Cd", "4a", 0, 0, 0], ["Ge", "4b", 0, 0, 0.5], ["P", "8d", 0.2834, 0.25, 0.125]], "relaxed_in": "r²SCAN", "starting_structure": "a measured one from the Crystallography Open Database"}, "ground_state": {"method": "r²SCAN", "program": "dft", "energy_above_hull_meV_per_atom": 0, "magnetic_order": "none"}, "notes_on_the_results": {"notes": ["Relaxing moves the nearest atoms: 2 Ge by 0.26 Å inwards on average; 2 Cd by 0.21 Å outwards on average.", "The crystal's gap in r²SCAN is 1.25 eV, and the vacancy leaves 1.0 empty states in it, about 0.5 eV above the valence band (from 0.0 to 0.7 eV in this cell). Its filled levels lie up to about 0.2 eV above the valence band, so any electrons that it frees lie there or lower.", "A learned potential (PET-OMat) gave DFT its first guess, and found no other low minimum by pushing the atoms around this vacancy."]}, "run_times": {"this_property": ["The learned potential PET-OMat, relaxations of a supercell with a vacancy (63 atoms, 1 defect position): 30 s on 16 vCPUs (AMD EPYC).", "r²SCAN relaxation in a fixed cell, 3 runs (9 k-points): from 2.2 min (64 atoms, 4 steps) to 6.8 min (63 atoms, 7 steps) on 16 vCPUs, summing to 12 min.", "r²SCAN single point, 4 runs (63 atoms, spin-polarised): from 98 s (9 k-points) to 3.6 min (16 k-points) on 16 vCPUs, summing to 9.0 min.", "r²SCAN single point, 2 runs (8 atoms): 3 s (72 k-points) and 4 s (128 k-points) on 4 vCPUs (AMD EPYC).", "Together these used 5.8 vCPU-hours.", "Its runs, timed or not, include those on the perfect crystal, but not any shared ones behind its element's energy."]}}